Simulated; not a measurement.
{"formula": "MnIn2AlS6", "space_group": "C2/c", "property": "lattice thermal conductivity", "of": {"temperature_K": 300}, "method": {"name": "the phonons' Boltzmann equation with three-phonon, four-phonon and isotope scattering but none by spins, and wave-like tunnelling between branches, on forces from r²SCAN", "program": "The DFT code, phono3py 4.13 and FourPhonon 1.3, with our own scripts for the force constants", "known_error": "In our test of r²SCAN near 300 K on 7 crystals with such strongly damped phonons, it was typically a factor of 1.4 from the measured value, and mostly too low. None of those was a metal or a magnet, or held hydrogen."}, "notes": ["The crystal is taken as perfectly ordered, and any mixing of its elements on one kind of site, as in a solid solution, would usually lower the conductivity, and greatly if their masses differ widely.", "The conductivity is a mean over directions, for the perfect lattice as it is at 0 K, whether or not that survives to this temperature.", "The force constants were fitted to the forces in 36 randomly displaced supercells, with Born charges found by perturbation theory with PBEsol+U, on the crystal as relaxed in that, with a U of 3.9 eV on Mn.", "The strongest bonds set the cubic forces' share, which says little of a loosely held atom.", "The carriers' medians are weighted by the heat that each mode carries, and that of the free path needn't be the product of the other two. These medians follow whichever modes still carry the heat, so more scattering can raise them.", "Branches are counted from the lowest at each wavevector.", "The phonons' mesh has 350 wavevectors, and a listed mode's share of the heat is that of all its equivalent wavevectors together. The modes nearest Γ also stand for the longer waves that the mesh misses, so their shares, and those of the lowest frequencies, depend on the mesh. The four-phonon rates are sampled at random, so the lifetime and share of a mode that is scattered mostly that way can be far off.", "Tunnelling between branches is in the conductivity, and is left out of the shares of the heat and of the medians.", "An element's sites are numbered in the order in which the structure lists them.", "The heat capacity and the diffusivity too are the vibrations' alone.", "Wavevectors q are in the reciprocal axes of the conventional cell.", "The remaining notes are on the crystal's structure and ground state.", "r²SCAN can choose the wrong magnetic order, or give one to a crystal that really has none."], "caution": "Some of these results are doubtful; see the notes after them.", "values": {"conductivity_W_per_m_K": 1.8, "conductivity_by_axis_W_per_m_K": {"a": 1.8, "b": 1.9, "c": 1.8}, "isotopically_pure_conductivity_W_per_m_K": 1.8, "conductivity_in_100_nm_grains_W_per_m_K": 1.1, "conductivity_by_axis_within_one_100_nm_grain_W_per_m_K": {"a": 1.0, "b": 1.1, "c": 1.2}, "frequency_below_which_heat_is_carried_in_100_nm_grains_cm-1": {"50%": 37, "90%": 141}, "percent_of_heat_by_the_lowest_three_branches_in_100_nm_grains": 78, "lattice_thermal_diffusivity_mm2_per_s": 1.0, "isochoric_heat_capacity_MJ_per_m3_K": 1.76, "heat_carriers": {"median_free_path_nm": 85, "median_speed_km_per_s": 2.9, "median_lifetime_ps": 26, "percent_of_heat_capacity_that_carries_half_the_heat": 0.18}, "frequency_below_which_heat_is_carried_cm-1": {"50%": 30, "90%": 78}, "percent_of_heat_by_frequency_cm-1": {"0 to 20": 16, "20 to 40": 57, "40 to 60": 15, "60 to 80": 2, "80 to 100": 2, "100 to 120": 1, "120 to 140": 1, "140 to 160": 1, "over 160": 5}, "percent_of_heat_by_branch": {"1": 24, "2": 40, "3": 24, "4": 0, "5": 0, "6": 0, "7 to 60": 11}, "modes_that_carry_the_most_heat": [{"branch": 3, "at": "q = (1/5, 0, 0)", "equivalent_wavevectors": 2, "frequency_cm-1": 29, "speed_km_per_s": 5.1, "lifetime_ps": 57, "percent_of_heat": 7.9}, {"branch": 2, "at": "q = (0, 1/5, 0)", "equivalent_wavevectors": 2, "frequency_cm-1": 19, "speed_km_per_s": 3.1, "lifetime_ps": 110, "percent_of_heat": 6.7}, {"branch": 3, "at": "q = (0, 1/5, 0)", "equivalent_wavevectors": 2, "frequency_cm-1": 36, "speed_km_per_s": 5.5, "lifetime_ps": 34, "percent_of_heat": 6.5}, {"branch": 2, "at": "q = (1/5, 1/5, 0)", "equivalent_wavevectors": 4, "frequency_cm-1": 25, "speed_km_per_s": 3.2, "lifetime_ps": 48, "percent_of_heat": 5.0}, {"branch": 2, "at": "q = (0, 1/5, 1/7)", "equivalent_wavevectors": 4, "frequency_cm-1": 29, "speed_km_per_s": 3.1, "lifetime_ps": 32, "percent_of_heat": 3.6}, {"branch": 2, "at": "q = (1/5, 0, 0)", "equivalent_wavevectors": 2, "frequency_cm-1": 14, "speed_km_per_s": 2.5, "lifetime_ps": 99, "percent_of_heat": 3.3}, {"branch": 1, "at": "q = (1/5, 1/5, 0)", "equivalent_wavevectors": 4, "frequency_cm-1": 22, "speed_km_per_s": 3.0, "lifetime_ps": 32, "percent_of_heat": 3.2}, {"branch": 3, "at": "q = (0, 0, 1/7)", "equivalent_wavevectors": 2, "frequency_cm-1": 37, "speed_km_per_s": 4.7, "lifetime_ps": 18, "percent_of_heat": 3.2}], "heat_capacity_weighted_anharmonic_linewidth_percent_of_frequency": 6.3, "cubic_forces_at_classical_thermal_displacements_percent_of_harmonic": 19, "four_phonon_percent_of_heat_carrying_phonons_scattering": 16, "tunnelling_percent_of_conductivity": 14}, "structure": {"cell": {"a": 11.94, "b": 10.813, "c": 6.6, "beta": 95.35}, "sites": [["Mn", "4e", 0, 0.0855, 0.25], ["In", "8f", 0.1824, 0.4018, 0.2855], ["Al", "4e", 0, 0.7521, 0.25], ["S", "8f", 0.108, 0.0823, 0.6238], ["S", "8f", 0.1115, 0.2256, 0.0811], ["S", "8f", 0.1297, 0.3946, 0.6373]], "relaxed_in": "r²SCAN", "starting_structure": "a calculated one from the Alexandria database"}, "ground_state": {"method": "r²SCAN", "program": "dft", "energy_above_hull_meV_per_atom": 84, "magnetic_order": "antiferromagnetic"}, "notes_on_the_results": {"notes": ["The forces are those of the antiferromagnetic state that was calculated, at 0 K. Its spins then have less symmetry than the crystal, so the fit averages the force constants over their domains, and misses the harmonic forces by 0.8%. Heat that the spins carry is left out, and so is their scattering of phonons. That scattering would lower the lattice's part, above all where the spins are disordered. In our test at 300 K, MnF₂, MnO and MnTe, and NiO and Fe₂O₃ with a U, came out at 0.7 to 1.4 times their measured conductivities, but Cr₂O₃ at 3.4 times.", "The conductivity would be 21% higher without four-phonon scattering, and unchanged in the relaxation-time approximation.", "Our own correction for the longest sound waves, which phono3py's mesh samples poorly, gives 20% of the conductivity.", "The grains' walls are taken to scatter every phonon. The conductivity in grains includes 0.27 W/(m K) of tunnelling, which was calculated again with the walls' scattering added to the modes' widths. The values by axis within one grain include tunnelling.", "Tunnelling isn't calculated again for the mean values without four-phonon scattering and with one isotope of each element, but is held at 0.26 W/(m K).", "By the fitted force constants, the lowest optical mode at Γ is 50 cm⁻¹, with 66% of its kinetic energy on In and 28% on S (19% on S3); and the lowest mode of the waves that double the cell, at the zone-boundary point q = (1, 0, 0), is 40 cm⁻¹, moving the atoms mostly along b, with 50% of its kinetic energy on In and 34% on S (14% on S3 and 12% on S2). A mode can be low because its atoms are heavy, so these shares needn't show which atom is held most loosely.", "At 300 K its phonons are strongly damped. Heat then also shifts their frequencies, which is left out, and can change the value by a third or more.", "A separate calculation of its harmonic spectrum, by frozen waves, found no imaginary mode at its own wavevectors.", "The remaining notes are on the crystal's structure and ground state.", "In its magnetic order, a distortion strains the crystal by up to 0.2%, which is averaged out in the structure that is given.", "Without a U, the gap in r²SCAN of a compound with moments on an open d shell can be several times too narrow."]}, "run_times": {"this_property": ["Drawing of randomly displaced supercells: 2 s on 4 vCPUs (AMD EPYC).", "r²SCAN single point, 40 runs (spin-polarised): from 27 s (120 atoms, 4 k-points) to 11 min (200 atoms, 2×2×2 k-mesh) on 16 vCPUs, summing to 65 min.", "PBEsol+U single point, 4 runs (40 atoms, spin-polarised): from 8 s (12 k-points) to 51 s (64 k-points) on 16 vCPUs, summing to 85 s.", "PBEsol+U search for the lowest filling of the orbitals (40 atoms, 4 k-points, spin-polarised, light settings): 90 s on 4 vCPUs (Intel Xeon).", "PBEsol+U relaxation (40 atoms, 24 k-points, spin-polarised, 6 steps): 46 s on 16 vCPUs (Intel Xeon).", "PBEsol+U single point with band energies, 3 runs (40 atoms, 48 k-points, spin-polarised): from 24 s (bands at 15 k-points) to 2.8 min (bands at 125 k-points) on 16 vCPUs, summing to 4.3 min.", "PBEsol+U DFPT permittivity and Born charges with their ground state (40 atoms, 48 k-points, further k-points of its own for the field's response, spin-polarised): 17 min on 16 vCPUs (Intel Xeon).", "phono3py and FourPhonon, phonon Boltzmann transport with three-phonon scattering and randomly sampled four-phonon processes, after a fit of force constants to given forces (20 atoms, 350 three-phonon q-points): 5.2 min on 16 vCPUs (AMD EPYC).", "Together these used 25 vCPU-hours."]}}